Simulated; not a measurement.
{"formula": "Ca2RhZn3", "space_group": "R-3m", "property": "plasma frequency and Fermi velocity", "method": {"name": "r²SCAN", "program": "The DFT code and BoltzTraP2 26.3.1", "known_error": "In our tests on 28 metals, its plasma frequencies missed the measured ones by 13% in the median and were mostly too high, most of all in the magnets Fe and FeSn, at 1.7 and 2.6 times the measured."}, "notes": ["BoltzTraP2 interpolated the bands from 3588 irreducible k-points. The sums over the Fermi surface are at 300 K, without spin–orbit coupling. The plasma frequency is Drude's, unscreened. All electrons are taken to have one mean free path λ, which isn't calculated. Correlations that make electrons heavier are left out."], "caution": "The crystal's structure or ground state is in some doubt; see the notes after the results.", "values": {"plasma_frequency_eV": 4.42, "rms_fermi_velocity_1e5_m_per_s": 5.0, "resistivity_times_mean_free_path_1e-16_ohm_m2": 13.5, "lowest_plasma_frequency_eV": 3.52, "highest_plasma_frequency_eV": 4.81, "resistivity_times_mean_free_path_along_best_axis_1e-16_ohm_m2": 11.7, "resistivity_times_mean_free_path_along_worst_axis_1e-16_ohm_m2": 19.2}, "structure": {"cell": {"a": 5.382, "c": 13.322}, "sites": [["Ca", "6c", 0, 0, 0.3722], ["Rh", "3a", 0, 0, 0], ["Zn", "9d", 0.5, 0, 0.5]], "relaxed_in": "r²SCAN", "starting_structure": "a calculated one from the Alexandria database"}, "ground_state": {"method": "r²SCAN", "program": "dft", "energy_above_hull_meV_per_atom": 25, "magnetic_order": "none"}, "notes_on_the_results": {"notes": ["The plasma frequency is 4.81 eV in the ab plane and 3.52 along c, with a root mean square of 4.42. On their own k-mesh, these sums have 0.56 states per eV and atom at the Fermi level.", "The resistivity times λ is 11.7 × 10⁻¹⁶ Ω m² in the ab plane and 19.2 along c, with a harmonic mean of 13.5.", "The remaining notes are on the crystal's structure and ground state.", "The crystal lies 25 meV per atom above another structure of this formula, one built by analogy with a form of Ca₂RhAl₃, in space group P6_3/mmc."]}, "run_times": {"this_property": ["r²SCAN single point with band energies, 2 runs (6 atoms, 432 k-points): 10 s (bands at 85 k-points) and 18 s (bands at 189 k-points) on 4 vCPUs (AMD EPYC).", "r²SCAN single point with band energies, 8 runs (6 atoms, 432 k-points): from 7 s (bands at 489 k-points) to 56 s (bands at 1,794 k-points) on 16 vCPUs, summing to 2.3 min.", "BoltzTraP2, band interpolation and Boltzmann transport, 4 runs (6 atoms, 4 bands): from 6 s (189 irreducible k-points) to 14 s (1,313 irreducible k-points) on 4 vCPUs (AMD EPYC), summing to 36 s.", "BoltzTraP2, band interpolation and Boltzmann transport (6 atoms, 4 bands, 3,588 irreducible k-points): 53 s on 32 vCPUs (Intel Xeon).", "Together these used 69 vCPU-minutes."]}}